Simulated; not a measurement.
{"formula": "Y3Al", "space_group": "Pm-3m", "property": "phonon-limited electrical resistivity", "method": {"name": "An attempt at harmonic phonons and their coupling to the electrons by linear response in r²SCAN, without spin–orbit coupling, and then at the Boltzmann equation, whose result our own script scales to the converged plasma energy", "program": "dft", "known_error": "In our tests it gave 0.35 to 1.6 times the measured resistivities of 37 compounds, and typically 0.85 times."}, "notes": ["Spin fluctuations are left out, and if they are strong here they would add to the resistivity.", "The remaining notes are on the crystal's structure and ground state.", "A real form can lie above another if it is made at high pressure or temperature. DFT can also misrank two forms, as r²SCAN puts rutile above anatase, and hcp Co above bcc."], "caution": "Some of these results are doubtful; see the notes after them.", "values": {"resistivity_300K_microohm_cm": null}, "structure": {"cell": {"a": 4.794}, "sites": [["Y", "3c", 0, 0.5, 0.5], ["Al", "1a", 0, 0, 0]], "relaxed_in": "r²SCAN", "starting_structure": "a calculated one from the Materials Project"}, "ground_state": {"method": "r²SCAN", "program": "dft", "energy_above_hull_meV_per_atom": 64, "magnetic_order": "ferromagnetic"}, "notes_on_the_results": {"notes": ["No value is given. The ground state has moments, which a run in PBEsol didn't keep, and this calculation is of the crystal without them.", "The run's numbers follow all the same. They may be far off.", "The DFT code relaxed the crystal again in r²SCAN, where its volume is 0.6% smaller. Linear response gave its harmonic phonons and their coupling to the electrons, on a mesh that stands for a supercell 14 Å wide. The electrons' smearing of 0.4 eV, with which the phonons were calculated, can hide a weak charge-density wave. For the sums over the Fermi surface, the phonons and their coupling were interpolated onto a much denser mesh.", "By the Boltzmann equation, phonons give a perfect crystal 60.2 μΩ cm at 300 K.", "Carriers, in r²SCAN: a plasma energy of 3.81 eV, 1.17 states per eV per atom at the Fermi level, and a root mean square speed of 0.36 × 10⁶ m/s.", "Scattering: λ = 0.76, and λ_tr = 0.76 with each collision counted by how much it turns the current. Half of λ_tr comes from phonons under 12.2 meV. The lifetime, by Drude's formula, is 5.61 fs.", "In μΩ cm, the resistivity is 1207 λ_tr over the square of the plasma energy in eV, times 0.98 for how fully 300 K excites the phonons, and times 0.98 for the rest: the current favours the states that scatter least, and the bands change within kT of the Fermi level. With only the temperature and the phonons' excitation changed, as in Ziman's formula, it rises by 0.349% per K at 300 K, and falls to 11.5 μΩ cm at 77 K, where that formula errs high. Half of the resistivity at 77 K comes from phonons under 11.1 meV.", "The mean free path, weighted by the current, is 2.47 nm. That is so short that a real crystal's resistivity would begin to saturate, below this value. A square wire 8 nm wide along an edge of the cubic cell would have 71.2 μΩ cm, if its walls scatter every electron diffusely. Wires in other directions may differ: in our two tests on cubic metals, they gave up to 7% more in NiAl, and about twice as much in ReO₃.", "By Drude's formula, the resistivity is scaled from the plasma energy on the Fermi surface's mesh to the converged one. The mean free path isn't scaled, and its change with the mesh isn't given. With an eighth of the points on the mesh for the Fermi surface, the resistivity comes out within 1%, and the wire's differs by under 1%. The full mesh's density of states is within 3% of the converged one. The phonons' own mesh wasn't refined. The phonons were calculated directly at none of the wavevectors that would double the primitive cell, so an instability there could be missed.", "The remaining notes are on the crystal's structure and ground state.", "Another structure of this formula, one from Alexandria in space group Immm, lies 30 meV per atom below the crystal.", "DFT often gives a metal weak moments that the real one lacks, so this one's may not be real."]}, "run_times": {"this_property": ["r²SCAN single point (4 atoms, 5×5×5 k-mesh): 4 s on 4 vCPUs (AMD EPYC).", "r²SCAN relaxation, 2 runs (4 atoms): 7 s (500 k-points, 4 steps) and 8 s (2,048 k-points, 2 steps) on 4 vCPUs (AMD EPYC).", "r²SCAN DFPT electron–phonon coupling with its ground state, Boltzmann resistivity and Eliashberg equations (4 atoms, 9×9×9 k-mesh, 3×3×3 q-mesh, 20×20×20 fine k- and q-mesh): 3.0 min on 16 vCPUs (AMD EPYC).", "Together these used 50 vCPU-minutes."]}}